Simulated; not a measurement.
{"formula": "C15H14FeO4", "space_group": "Cc", "property": "Mössbauer parameters", "of": {"nucleus": "57Fe"}, "method": {"name": "r²SCAN+rVV10", "program": "dft", "known_error": "In our tests its isomer shifts missed 37 measured ones by 0.07 mm/s on average, and its splittings were typically a quarter off, but far more in FeSi, FeP and FeSe and where d orbitals are nearly degenerate."}, "notes": ["The parameters are for atoms at rest. Velocities are for the γ ray of 14.41 keV. The splitting has the sign of eQVzz, for the excited level's tabulated quadrupole moment Q of +160 mb (Stone, IAEA, INDC(NDS)-0833, 2021).", "The isomer shift is against α-iron, at room temperature, from the density at the nucleus by a straight line that is fitted to the measured shifts of 37 sites.", "The remaining notes are on the crystal's structure and ground state.", "In a crystal of molecules, the gap in r²SCAN+rVV10 was typically 35 to 45% narrower than by G₀W₀ in our tests."], "values": {"sites": {"Fe": {"isomer_shift_mm_per_s": 0.41, "quadrupole_splitting_mm_per_s": 1.84, "Vzz_1e21_V_per_m2": 10.9, "asymmetry": 0.27, "Vzz_axis": "at 35° to its shortest bond (to C)"}}}, "structure": {"cell": {"a": 6.989, "b": 19.58, "c": 9.064, "beta": 102.9}, "sites": [["Fe", "4a", -0.0021, 0.1362, -0.0019], ["H", "4a", 0.0184, 0.1496, 0.6912], ["H", "4a", 0.0555, 0.2626, 0.8618], ["H", "4a", 0.103, 0.3405, 0.346], ["H", "4a", 0.1817, 0.3401, 0.0617], ["H", "4a", 0.1853, 0.4219, 0.1465], ["H", "4a", 0.2161, 0.0471, 0.8604], ["H", "4a", 0.2375, 0.4706, 0.3801], ["H", "4a", 0.2834, 0.4111, 0.9845], ["H", "4a", 0.2473, 0.2727, 0.6019], ["H", "4a", 0.2736, 0.231, 0.1394], ["H", "4a", 0.3032, 0.0823, 0.6131], ["H", "4a", 0.3088, 0.1659, 0.5336], ["H", "4a", 0.4702, 0.4821, 0.6598], ["H", "4a", 0.4569, 0.0337, 0.4178], ["C", "4a", 0.0215, 0.1495, 0.3285], ["C", "4a", 0.1022, 0.1536, 0.8064], ["C", "4a", 0.122, 0.2137, 0.8971], ["C", "4a", 0.1669, 0.3948, 0.0391], ["C", "4a", 0.2058, 0.0996, 0.8945], ["C", "4a", 0.1959, 0.3624, 0.4461], ["C", "4a", 0.2373, 0.1975, 0.0424], ["C", "4a", 0.2668, 0.4309, 0.465], ["C", "4a", 0.2724, 0.3259, 0.5816], ["C", "4a", 0.2918, 0.1268, 0.0412], ["C", "4a", 0.3016, 0.1112, 0.5105], ["C", "4a", 0.3907, 0.0861, 0.1711], ["C", "4a", 0.3888, 0.4373, 0.6125], ["C", "4a", 0.3917, 0.372, 0.6862], ["C", "4a", 0.4687, 0.0882, 0.4412], ["O", "4a", 0.04, 0.2078, 0.3745], ["O", "4a", 0.1215, 0.0956, 0.4032], ["O", "4a", 0.4216, 0.0252, 0.1675], ["O", "4a", 0.4404, 0.1244, 0.2979]], "relaxed_in": "r²SCAN+rVV10", "starting_structure": "a measured one from the Crystallography Open Database"}, "ground_state": {"method": "r²SCAN+rVV10", "program": "dft", "energy_above_hull_meV_per_atom": 222, "magnetic_order": "none"}, "notes_on_the_results": {"notes": ["By Löwdin's projections, Fe's d orbitals hold 6.87 electrons, and dxy + dx²−y² − (dxz + dyz)/2 − dz² is +0.61, with z along the axis of Vzz. These counts move charge from anions to cations, so they compare only between sites with like neighbours, and to about 0.03 electron. A positive imbalance makes Vzz more positive, but uneven p orbitals, which aren't counted, often outweigh it.", "The remaining notes are on the crystal's structure and ground state.", "Its volume ends 7% smaller than in the measured structure from which it began. The calculation leaves out thermal and zero-point expansion."]}, "run_times": {"this_property": ["r²SCAN+rVV10 single point with electric field gradients (68 atoms, 60 k-points): 24 s on 16 vCPUs (AMD EPYC).", "r²SCAN+rVV10 single point (68 atoms, 60 k-points): 34 s on 16 vCPUs (AMD EPYC).", "Together these used 15 vCPU-minutes."]}}